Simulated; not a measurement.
{"film": "amorphous InGaZnO₄", "defect": "one added H", "method": "Plane-wave PAW DFT in VASP 6.6.1, with the potentials In_d, Ga_d_GW, Zn, O and H, at 450 eV, in a periodic amorphous cell of about 72 metal atoms, made self-consistent at the one k-point (¼, ¼, ¼). Each run begins with a rough one in PBEsol, which in a charged cell gives a BRMIX warning, as it starts from neutral atoms. Every run is a single point at a structure that r²SCAN relaxed in our DFT code, in a cell that a learned potential had quenched. A defect's structure is a minimum from a search about one site. It needn't be the lowest there, nor its charge the stable one. The cell has one defect for about 100 O, and a uniform background cancels any charge. Its O are matched to the perfect film's by the least movement, which also names any vacant site, and a distance from the defect is from the nearest of that site and its H. r²SCAN and LAK are meta-GGAs, and HSE06 is a screened hybrid. A shift is a core electron's binding energy, as XPS sees it, less its element's mean in the perfect cell. An initial-state shift has no hole, and is that of the depth of r²SCAN's 1s level, for the metals too. A shift with the hole comes from the cost in total energy of taking an electron from one atom's O 1s, In 3d, Ga 2p or Zn 2p shell and out of the cell, while the valence electrons relax, without spin, and the atoms and the other core electrons are held. That cost less the 1s level's depth is set against its mean over eight O, or two atoms of that metal, drawn at random from the perfect cell, and the difference is added to the initial-state shift. A defect's cell is aligned with the perfect one on the levels of the half of the atoms that lie furthest from the defect. The atoms described are any hydroxyl's O, the nearest metal to any H on metal and, where electrons are trapped, the nearby metal or pair of metals whose spheres gain most s electrons in r²SCAN. Beside an H, those must also match the metals that hold the electrons in our DFT code. If that leaves no O or no metal, the most changed one is added, which is that within 4 Å whose 1s level the defect moves most, up or down. In, Ga and Zn count as bonded to O within 2.65, 2.35 and 2.5 Å, and to H within 2.45, 2.2 and 2.25, and H to O within 1.3.", "film's_making": "The film is modelled by 8 cubic, periodic and stoichiometric cells of 168 atoms, with no surface and no hydrogen of their own. A learned potential cooled each from a melt, at 10 K/ps from 1,900 to 700 K, at no pressure. r²SCAN relaxed the cells to zero pressure, though a cube keeps a shear stress of about 1 GPa, and aged them: it put a vacancy (neutral, and +2) or a proton at each O, or a hydride beside each metal atom, relaxed, undid that and relaxed again, and kept any form that was over 0.04 eV lower with no O–O or metal–metal bond. A wider search can still find lower ones. A sputtered or ALD film isn't made so, and its structure may differ.", "known_errors": "An initial-state shift can have the wrong sign beside a defect: in our first 450 or so defects, r²SCAN's hole added 0.4 to 1.0 eV at a hydroxyl, and took 0.3 to 1.0 eV from a metal with trapped electrons, 0.2 ± 0.1 from a hydride's metal and 0.1 ± 0.2 from an O beside a vacancy. Beside a charged defect that was alone, with no free carriers, the shifts would be roughly 0.2 eV higher for each positive charge and lower for each negative one, which can be 100% of them, and that isn't added. The few drawn atoms leave the zero of the shifts with a hole unsure by about 0.04 eV, or 8% of a shift of 0.5 eV. In five defects' cells, a cutoff of 600 eV or four k-points moved r²SCAN's shifts by at most 0.01 eV, or 2% of their mean size. Between gases, such shifts were within about 5% of those of PySCF with all electrons, though each metal had only two or three gases. No larger cell was tried, and no second code has repeated a film.", "lab_check": "Against hydroxyls' measured O 1s shifts in eight crystalline hydroxides and oxyhydroxides, r²SCAN's were 14% (0.16 eV) off on average, mostly too small, which passes our bar of 25%. LAK's and HSE06's were 12% off. In amorphous InGaZnO₄, ZnGa₂O₄ and ZnAl₂O₄, seven separations of O 1s from a metal's line, less the same in that metal's own oxide, were 92% (0.23 eV) off in r²SCAN, which misses that bar, though the sources themselves scatter by 0.1 to 0.3 eV. The shifts of metal–metal bonds in GaSe and InSe had the right sign and were 33% too small, but are too few for a test. No shift at a vacancy or a hydride was checked.", "series": "XPS shifts: added H atoms in amorphous InGaZnO₄", "cell": {"name": "cell 5, site 96, from a later search", "atoms_with_no_defect": "In24 Ga24 Zn24 O96", "side_Å": 12.84, "film's_density_g/cm³": 5.84}, "charge": "+1", "hydrogen_is": "a hydroxyl", "atoms_within_4_Å_of_the_defect_or_described_below,_by_their_numbers_in_this_cell,_xyz_in_Å": "H 168: 0.00 0.00 0.00; O 126: -0.42 0.79 -0.39; O 165: 0.55 -1.64 0.32; Ga 27: 0.51 -1.69 -1.54; In 7: 0.50 2.38 0.53; Zn 62: -1.22 -1.94 1.07; O 96: 1.84 -0.38 -1.83; O 163: 2.13 0.98 1.34; O 75: -1.15 -1.31 -2.18; In 17: -1.50 0.85 -2.21; O 118: -2.51 -0.69 1.78; O 114: -1.21 2.28 1.83; O 158: 2.16 2.40 -0.98; In 18: 3.34 0.46 -0.31; Ga 43: 1.95 1.42 -2.57; Ga 47: -2.64 1.19 2.04; O 148: -3.29 0.77 -1.07; O 104: 0.22 1.75 -3.11; In 14: 1.60 -3.16 1.30; O 141: -1.96 -3.40 0.00; O 112: 3.64 -1.35 0.70; O 83: -0.41 -3.10 2.44", "about_this_form": ["The film doesn't go back once this defect is undone, so its changes include a lasting rearrangement."], "atoms": [{"line": "O 1s of atom 126", "is": "a hydroxyl's O", "neighbours_(and_how_many_O_each_metal_has)": "In at 2.05 Å (6 O), In at 2.12 Å (6 O); H at 0.978 Å", "from_the_defect_Å": 0.98, "in_the_perfect_film": "Ga at 1.85 Å (4 O), In at 2.06 Å (5 O), In at 2.13 Å (6 O)", "moved_from_there_Å": 0.34, "initial-state_shift_in_r²SCAN_eV": -0.13, "of_which_the_change_from_the_perfect_film_eV": 0.02, "shift_with_the_hole_eV": {"r²SCAN": 0.56, "LAK": 0.67, "HSE06": 0.55}}, {"line": "In 3d of atom 17", "is": "the most changed metal within 4 Å", "neighbours": "O at 2.12, 2.13, 2.14, 2.16, 2.19 and 2.24 Å; nearest metal Zn at 3.05 Å", "from_the_defect_Å": 2.8, "in_the_perfect_film": "O at 2.06, 2.08, 2.10, 2.10 and 2.20 Å; nearest metal Ga at 3.15 Å", "moved_from_there_Å": 0.47, "initial-state_shift_in_r²SCAN_eV": -0.69, "of_which_the_change_from_the_perfect_film_eV": -0.54, "shift_with_the_hole_eV": {"r²SCAN": -0.62, "LAK": -0.63, "HSE06": -0.65}}], "other_atoms_within_4_Å": {"columns": "the atom (and its neighbours), its distance from the defect in Å, its initial-state shift in r²SCAN, and the change in that from the perfect film, in eV", "rows": ["O 165 (InGaZn) 1.76 -0.17 -0.02", "Ga 27 (4 O) 2.34 -0.28 -0.10", "In 7 (6 O) 2.49 -0.32 -0.21", "Zn 62 (4 O) 2.53 -0.14 -0.04", "O 96 (InGa2Zn) 2.62 0.09 -0.27", "O 163 (In3Zn) 2.69 -0.24 -0.16", "O 75 (InGaZn, was Ga2Zn) 2.79 -0.54 -0.39", "O 118 (Ga2Zn) 3.15 0.40 -0.11", "O 114 (In2Ga) 3.16 -0.77 -0.19", "O 158 (In2GaZn) 3.37 0.14 -0.03", "In 18 (6 O) 3.39 0.00 -0.02", "Ga 43 (5 O, was 4 O) 3.53 0.13 -0.25", "Ga 47 (4 O) 3.54 -0.03 -0.11", "O 148 (In2Ga) 3.55 -0.12 -0.29", "O 104 (In2Ga, was In3Ga) 3.57 -0.24 -0.58", "In 14 (5 O) 3.77 0.35 0.02", "O 141 (GaZn3) 3.92 0.02 0.07", "O 112 (In2Ga) 3.94 -0.12 0.04", "O 83 (In2GaZn) 3.97 -0.34 0.09"]}, "initial-state_shifts_in_r²SCAN_of_the_cell's_95_O_other_than_a_hydroxyl's": {"mean_change_from_the_perfect_film_of_the_12_within_4_Å_eV": -0.15, "greatest_eV": {"here": 0.81, "at_the_same_sites_in_the_perfect_film": 0.68}, "number_over_+0.8_eV": {"here": 1, "at_the_same_sites_in_the_perfect_film": 0}}, "rough_addition_to_the_shifts_beside_the_defect_if_it_were_alone,_with_no_background_or_free_carriers,_as_a_point_charge_in_the_film's_calculated_static_permittivity_eV": 0.2, "mean_seconds_for_one_hole_on_16_vCPUs,_with_the_last_two_starting_from_r²SCAN's_orbitals": {"the start in PBEsol": 200, "r²SCAN": 345, "LAK": 368, "HSE06": 2142}, "run_times": ["r²SCAN ground state, with core levels and field gradients, in VASP, 2 runs (168 to 169 atoms): 502 to 756 s each on 16 vCPUs (AMD EPYC).", "single points with a core hole in r²SCAN, then LAK, then HSE06, in VASP, 2 runs (169 atoms): 2,611 to 3,499 s each on 16 vCPUs (Intel Xeon).", "LAK ground state, with core levels and field gradients, in VASP (169 atoms): 643 s on 16 vCPUs (Intel Xeon).", "HSE06 ground state, with core levels and field gradients, in VASP (169 atoms): 2,667 s on 16 vCPUs (Intel Xeon)."]}